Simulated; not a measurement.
{"formula": "C5H9N5S", "space_group": "P2_1/c", "property": "effective masses", "method": {"name": "r²SCAN+rVV10 without spin–orbit coupling or phonons, as the bare bands' conductivity masses, averaged over each edge's carriers at 300 K", "program": "The DFT code and BoltzTraP2 26.3.1"}, "notes": ["A carrier's mass is the harmonic mean over directions.", "The distance to the next band is the least at one k-point, among the states within 0.1 eV of the edge.", "Coordinates of k are in the reciprocal axes of the conventional cell.", "The remaining notes are on the crystal's structure and ground state.", "In a crystal of molecules, the gap in r²SCAN+rVV10 was typically 35 to 45% narrower than by G₀W₀ in our tests."], "caution": "Some of these results are doubtful; see the notes after them.", "values": {"electron_mass_mₑ": 2.5, "electron_masses_by_direction_mₑ": {"at 12° from a": 1.3, "along b": 4.3, "at 12° from the normal to the ab plane": 4.7}, "electron_density_of_states_mass_mₑ": 2.6, "effective_density_of_conduction_states_at_300_K_per_cm3": 1.1e+20, "conduction_bottom_at": "Γ", "distance_to_the_next_conduction_band_eV": 0.0, "hole_mass_mₑ": 5.3, "hole_masses_by_direction_mₑ": {"at 14° from c": 2.8, "along b": 7.4, "at 14° from the normal to the bc plane": 14}, "hole_density_of_states_mass_mₑ": 8.4, "effective_density_of_valence_states_at_300_K_per_cm3": 6.1e+20, "valence_top_at": "near k = (0, 0.24, 0)", "distance_to_the_next_valence_band_eV": 0.0}, "structure": {"cell": {"a": 7.727, "b": 8.793, "c": 12.399, "beta": 123.71}, "sites": [["C", "4e", 0.0233, 0.2347, 0.0248], ["C", "4e", 0.0281, 0.5596, 0.3628], ["C", "4e", 0.1911, 0.7458, 0.0611], ["C", "4e", 0.3177, 0.6634, 0.5381], ["C", "4e", 0.3409, 0.56, 0.8404], ["H", "4e", 0.1114, 0.129, 0.4301], ["H", "4e", 0.2298, 0.6595, 0.2257], ["H", "4e", 0.2601, 0.534, 0.1399], ["H", "4e", 0.304, 0.2332, 0.557], ["H", "4e", 0.3756, 0.5767, 0.7673], ["H", "4e", 0.4025, 0.0491, 0.3876], ["H", "4e", 0.4068, 0.6513, 0.9117], ["H", "4e", 0.3899, 0.0918, 0.8981], ["H", "4e", 0.4049, 0.2355, 0.8041], ["N", "4e", 0.1072, 0.1362, 0.1254], ["N", "4e", 0.1639, 0.182, 0.5156], ["N", "4e", 0.2348, 0.5663, 0.4364], ["N", "4e", 0.2859, 0.6448, 0.169], ["N", "4e", 0.4731, 0.1723, 0.8861], ["S", "4e", 0.065, 0.5703, 0.7667]], "relaxed_in": "r²SCAN+rVV10", "starting_structure": "a measured one from the Crystallography Open Database"}, "ground_state": {"method": "r²SCAN+rVV10", "program": "dft", "energy_above_hull_meV_per_atom": 107, "magnetic_order": "none"}, "notes_on_the_results": {"notes": ["The valence band comes within 0.02 eV of its top at Γ too."], "on_the_method": {"known_error": "We have no test on crystals of molecules or on bands as narrow as its holes', whose masses depend strongly on the functional, and whose real carriers often hop as small polarons."}}, "run_times": {"this_property": ["r²SCAN+rVV10 single point with band energies, 6 runs (80 atoms, 18 k-points): from 13 s (bands at 26 k-points) to 2.3 min (bands at 320 k-points) on 16 vCPUs, summing to 6.4 min.", "BoltzTraP2, band interpolation and Boltzmann transport (80 atoms, 9 bands, 430 irreducible k-points): 4 s on 4 vCPUs (AMD EPYC).", "Together these used 1.7 vCPU-hours."]}}